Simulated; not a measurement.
{"series": "Mg on Y's site in different crystals", "what_changes": "the host, in order of its band gap", "about": "These values are gathered from the members' own records, and the series may have further members that aren't given here. A pair of members is compared in the methods that have both. The methods disagree on it if two put it in opposite orders, each by more than any stated margin, and it's otherwise too close to tell if one is within that margin. Signs are counted likewise. A percentage is null where the mean size is within the margin. Agreement between methods doesn't show that they're right.", "quantities": [{"quantity": "the donor level, at which it stops being positive, in eV below the conduction-band bottom", "methods_and_checks": ["Each member is one guest atom in a supercell at one k-point, corrected for the cell's size, and usually by a larger cell in r²SCAN, which in narrow gaps has four. With VASP its structures were searched for in PBEsol and relaxed in r²SCAN, with rVV10 where that is named. The hybrids HSE06 and DD-RSH-CAM, in our DFT code, start mainly from those and from each other's, and r²SCAN's levels are set against HSE06's band edges, so the three aren't independent. Spin–orbit coupling is left out. Where an element has several sites, members may be on different ones. A value that isn't settled is left out, and the members' own records have further doubts. On 104 measured levels r²SCAN was 14% of the gap off on average, which passed our mark. It missed on 3d metals on a site and in Ge. On 105 measured levels HSE06 was 13% of the gap off on average, which passed our mark. It missed on 3d metals on a site, on interstitials and in Ge. On 98 measured levels DD-RSH-CAM was 16% of the gap off on average, which passed our mark. It missed on 3d metals on a site, on interstitials, in Ge, on single acceptors, on interstitial hydrogen and on 3d metals. The tests of the method as it's run here weren't blind: the calculation, and our rules for which values count, were refined after results on those cases had been seen, though nothing was fitted to them. In earlier blind tests against measurement, all three passed our mark on hydrogen and missed it on single donors, and r²SCAN passed it on 3d metals and missed it on single acceptors. A level in the gap is never negative, so the tally of signs says nothing here."], "members": [{"member": "YAl3N4 (Cm)", "r²SCAN": 3.13, "HSE06": 2.99, "DD-RSH-CAM": 3.19}, {"member": "Y2O3 (Ia-3)", "note": "It is (+1/−1) in HSE06. It isn't settled in r²SCAN.", "HSE06": 4.46, "DD-RSH-CAM": 4.81}, {"member": "Y3Al5O12 (Ia-3d)", "note": "It isn't settled in r²SCAN. In DD-RSH-CAM a state came from a start with a further trapped hole, which r²SCAN wasn't given.", "HSE06": 5.34, "DD-RSH-CAM": 6.03}, {"member": "YOF (R-3m)", "note": "It is (+1/−1) in each method.", "r²SCAN": 5.1, "HSE06": 4.93, "DD-RSH-CAM": 5.55}], "agreement": {"margin": 0.05, "all methods": {"on_each_member's_sign": {"agree": 4, "disagree": 0}, "on_each_pair's_order": {"agree": 6, "disagree": 0}}, "DD-RSH-CAM against HSE06": {"on_each_member's_sign": {"agree": 4, "disagree": 0}, "on_each_pair's_order": {"agree": 6, "disagree": 0}, "mean_difference": 0.465, "mean_absolute_difference_as_percent_of_the_mean_size": 10.5, "mean_absolute_difference_in_changes_between_members_as_percent_of_their_mean_size": 23.1}, "r²SCAN against HSE06": {"on_each_member's_sign": {"agree": 2, "disagree": 0}, "on_each_pair's_order": {"agree": 1, "disagree": 0}, "mean_difference": 0.155, "mean_absolute_difference_as_percent_of_the_mean_size": 3.9, "mean_absolute_difference_in_changes_between_members_as_percent_of_their_mean_size": 1.5}}}, {"quantity": "the acceptor level, at which it turns negative, in eV above the valence-band top", "methods_and_checks": ["Each member is one guest atom in a supercell at one k-point, corrected for the cell's size, and usually by a larger cell in r²SCAN, which in narrow gaps has four. With VASP its structures were searched for in PBEsol and relaxed in r²SCAN, with rVV10 where that is named. The hybrids HSE06 and DD-RSH-CAM, in our DFT code, start mainly from those and from each other's, and r²SCAN's levels are set against HSE06's band edges, so the three aren't independent. Spin–orbit coupling is left out. Where an element has several sites, members may be on different ones. A value that isn't settled is left out, and the members' own records have further doubts. On 104 measured levels r²SCAN was 14% of the gap off on average, which passed our mark. It missed on 3d metals on a site and in Ge. On 105 measured levels HSE06 was 13% of the gap off on average, which passed our mark. It missed on 3d metals on a site, on interstitials and in Ge. On 98 measured levels DD-RSH-CAM was 16% of the gap off on average, which passed our mark. It missed on 3d metals on a site, on interstitials, in Ge, on single acceptors, on interstitial hydrogen and on 3d metals. The tests of the method as it's run here weren't blind: the calculation, and our rules for which values count, were refined after results on those cases had been seen, though nothing was fitted to them. In earlier blind tests against measurement, all three passed our mark on hydrogen and missed it on single donors, and r²SCAN passed it on 3d metals and missed it on single acceptors. A level in the gap is never negative, so the tally of signs says nothing here."], "members": [{"member": "YAl3N4 (Cm)", "r²SCAN": 1.19, "HSE06": 0.97, "DD-RSH-CAM": 1.44}, {"member": "Y2O3 (Ia-3)", "note": "It is (+1/−1) in HSE06. It rests on a trapped carrier's orbital in r²SCAN.", "r²SCAN": 1.34, "HSE06": 1.19, "DD-RSH-CAM": 2.29}, {"member": "Y3Al5O12 (Ia-3d)", "note": "It rests on a trapped carrier's orbital in r²SCAN. In DD-RSH-CAM a state came from a start with a further trapped hole, which r²SCAN wasn't given.", "r²SCAN": 1.62, "HSE06": 0.98, "DD-RSH-CAM": 2.44}, {"member": "YOF (R-3m)", "note": "It is (+1/−1) in each method.", "r²SCAN": 1.54, "HSE06": 1.71, "DD-RSH-CAM": 2.97}], "agreement": {"margin": 0.05, "all methods": {"on_each_member's_sign": {"agree": 4, "disagree": 0}, "on_each_pair's_order": {"agree": 3, "disagree": 2, "too_close_to_tell": 1}}, "HSE06 against r²SCAN": {"on_each_member's_sign": {"agree": 4, "disagree": 0}, "on_each_pair's_order": {"agree": 3, "disagree": 2, "too_close_to_tell": 1}, "mean_difference": -0.21, "mean_absolute_difference_as_percent_of_the_mean_size": 20.7, "mean_absolute_difference_in_changes_between_members_as_percent_of_their_mean_size": 167.8}, "DD-RSH-CAM against r²SCAN": {"on_each_member's_sign": {"agree": 4, "disagree": 0}, "on_each_pair's_order": {"agree": 5, "disagree": 1}, "mean_difference": 0.863, "mean_absolute_difference_as_percent_of_the_mean_size": 60.6, "mean_absolute_difference_in_changes_between_members_as_percent_of_their_mean_size": 246.3}}}, {"quantity": "formation energy from the elements at 0 K, with the Fermi level in mid-gap, in eV", "methods_and_checks": ["The guest comes from its element at 0 K, and any atom that it replaces returns to its own, so no compound limits their chemical potentials. The Fermi level is in the middle of HSE06's gap, and each method has its own lowest charge there. The elements have r²SCAN's structures and magnetic orders in each method, but for weak moments and moves worth under 0.05 eV, and any change that r²SCAN found in a larger supercell is added in each. Unless it's noted otherwise, the r²SCAN and rev-vdW-DF2 values are VASP's, shifted by our DFT code's difference from it on single points in r²SCAN. The HSE06 value comes from the same code and supercells as its levels, with no dispersion forces. The rev-vdW-DF2 value comes from single points in VASP on r²SCAN's structures and spins, at each charge within 0.5 eV of the lowest in r²SCAN. HSE06's and rev-vdW-DF2's formation energies haven't been checked against measurements."], "members": [{"member": "YAl3N4 (Cm)", "note": "HSE06's value rests on elemental Y, and a hybrid is poorly suited to a metal with partly filled d bands.", "r²SCAN": 0.93, "HSE06": 1.04, "rev-vdW-DF2": 0.8}, {"member": "Y2O3 (Ia-3)", "note": "HSE06's value rests on elemental Y, and a hybrid is poorly suited to a metal with partly filled d bands.", "r²SCAN": 4.03, "HSE06": 4.18, "rev-vdW-DF2": 3.69}, {"member": "Y3Al5O12 (Ia-3d)", "note": "HSE06's value rests on elemental Y, and a hybrid is poorly suited to a metal with partly filled d bands. In DD-RSH-CAM a state came from a start with a further trapped hole, which r²SCAN wasn't given.", "r²SCAN": 4.1, "HSE06": 4.14, "rev-vdW-DF2": 3.82}, {"member": "YOF (R-3m)", "note": "HSE06's value rests on elemental Y, and a hybrid is poorly suited to a metal with partly filled d bands.", "r²SCAN": 3.98, "HSE06": 4.05, "rev-vdW-DF2": 3.65}], "agreement": {"margin": 0.1, "all methods": {"on_each_member's_sign": {"agree": 4, "disagree": 0}, "on_each_pair's_order": {"agree": 3, "disagree": 0, "too_close_to_tell": 3}}, "HSE06 against r²SCAN": {"on_each_member's_sign": {"agree": 4, "disagree": 0}, "on_each_pair's_order": {"agree": 3, "disagree": 0, "too_close_to_tell": 3}, "mean_difference": 0.0925, "mean_absolute_difference_as_percent_of_the_mean_size": 2.8, "mean_absolute_difference_in_changes_between_members_as_percent_of_their_mean_size": 3.9}, "rev-vdW-DF2 against r²SCAN": {"on_each_member's_sign": {"agree": 4, "disagree": 0}, "on_each_pair's_order": {"agree": 4, "disagree": 0, "too_close_to_tell": 2}, "mean_difference": -0.27, "mean_absolute_difference_as_percent_of_the_mean_size": 8.3, "mean_absolute_difference_in_changes_between_members_as_percent_of_their_mean_size": 7.1}}}]}